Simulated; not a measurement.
{"formula": "Yb2OS2", "space_group": "P2_1/c", "property": "relaxed structure and formation energy", "method": {"name": "r²SCAN", "program": "our DFT code", "known_error": "On compounds other than oxides and halides in our tests, it missed measured formation enthalpies by 0.06 eV per atom and volumes by 1.6% on average. Its competing phases and elements may have used any of our builds. Put on one zero, their energies agreed within 0.13 meV per atom in nine of ten, but about one magnetic run in fifty ended in another state."}, "notes": ["DFT took every step of the relaxation. No distortion of lower symmetry was looked for, except any that an order of spins or orbitals brings, so the crystal may be unstable against one.", "The values with spin–orbit coupling rest on a further run, with no atom moved and the spins started along c. All the others leave it out. In our tests on six compounds, our DFT code and VASP differed by 0.01 eV per atom on average in the coupling's effect on the formation energy.", "The hull is built from a list of measured and predicted phases of these elements, in the same method. Most of those were relaxed by a learned potential and then loosely by DFT, which in a few left the potential's cell as it was.", "The states at the Fermi level are averaged over about 0.1 eV.", "A label such as Yb1 counts that element's sites, in the structure's order.", "The formation energy is relative to fcc Yb, O₂ molecules and orthorhombic S₈.", "r²SCAN binds trivalent Yb too weakly, by about 0.6 eV for each Yb atom beyond its usual error, and divalent YbCl₂ by 0.4, in our tests against measurement. It also puts Yb's filled 4f levels too high, which narrows the gap of a compound of divalent Yb or closes it.", "r²SCAN can give a metal moments that are too large, or that the real one lacks, and can choose the wrong order."], "caution": "Some of these results are doubtful; see the notes after them.", "structure": {"cell": {"a": 8.224, "b": 6.862, "c": 6.682, "beta": 99.2}, "sites": [["Yb", "4e", 0.0701, 0.1431, 0.3169], ["Yb", "4e", 0.3561, 0.5533, 0.2527], ["O", "4e", 0.1164, 0.0887, 0.6476], ["S", "4e", 0.1787, 0.6332, 0.5757], ["S", "4e", 0.4269, 0.2256, 0.4708]], "relaxed_in": "r²SCAN", "before_relaxation": {"source": "a calculated one from the Materials Project", "space_group": "P2_1/c", "cell": {"a": 8.184, "b": 6.582, "c": 7.67, "beta": 99.88}, "sites": [["Yb", "4e", 0.084, 0.1492, 0.3603], ["Yb", "4e", 0.3352, 0.5389, 0.2696], ["O", "4e", 0.1153, 0.081, 0.6524], ["S", "4e", 0.1242, 0.5564, 0.5383], ["S", "4e", 0.4707, 0.1589, 0.4992]]}}, "values": {"formation_energy_eV_per_atom": -2.527, "energy_above_hull_meV_per_atom": 55, "cohesive_energy_eV_per_atom": 5.09, "band_gap_eV": 0.0, "states_at_fermi_level_per_eV_per_atom": 0.37, "unenhanced_sommerfeld_coefficient_mJ_per_K2_per_mol_of_atoms": 0.87, "density_g_per_cm3": 7.61, "volume_Å3_per_atom": 18.61, "magnetic_order": "ferromagnetic", "kind_of_order_is_decided_in_this_method": false, "net_moment_μB_per_formula_unit": 2.0, "formation_energy_with_spin_orbit_eV_per_atom": -2.569, "band_gap_with_spin_orbit_eV": 0.0, "states_at_fermi_level_with_spin_orbit_per_eV_per_atom": 0.43, "dimensions_of_bonding": 3, "is_polar": false, "nearest_neighbours_Å": {"Yb–O": 2.21, "Yb–S": 2.69}, "neighbours": {"Yb1": "3 O (1 at 2.21, 1 at 2.22 and 1 at 2.25 Å) and 4 S at 2.73 to 3.06 Å", "Yb2": "1 O at 2.21 Å and 6 S at 2.69 to 2.84 Å", "O": "4 Yb (2 at 2.21, 1 at 2.22 and 1 at 2.25 Å)", "S1": "5 Yb at 2.73 to 3.06 Å", "S2": "5 Yb at 2.69 to 3.00 Å"}, "shortest_distances_of_other_pairs_Å": {"Yb–Yb": 3.48}, "lowest_mixture_of_other_formulas": [{"formula": "Yb2O2S", "space_group": "P-3m1", "share_of_atoms": 0.5, "formation_energy_eV_per_atom": -3.076, "structure_is_from": "the Materials Project"}, {"formula": "Yb8S11", "space_group": "Cmcm", "share_of_atoms": 0.475, "formation_energy_eV_per_atom": -2.197, "structure_is_by_analogy": true}, {"formula": "S", "share_of_atoms": 0.025}], "energy_above_that_mixture_meV_per_atom": 55}, "notes_on_the_results": {"notes": ["The crystal's relaxation moved far from the starting structure.", "Through its 3 O and 4 S, Yb1 shares a face with 1 Yb, edges with 8 Yb, and corners with 6 Yb. Through its 1 O and 6 S, Yb2 shares a face with 1 Yb, edges with 8 Yb, and corners with 8 Yb.", "Started from a learned potential's guess instead, DFT relaxes the crystal into another form, which isn't clearly lower.", "Another structure of this formula, one built by analogy in space group Pnma, lies 6 meV per atom above the crystal.", "The relaxed crystal is itself among the listed phases, one from the Materials Project, and the Materials Project or the COD lists a sample in its space group.", "The magnetic order is undecided, since the lowest states are too close to rank with confidence.", "With an open 4f shell on Yb, the crystal may really have a gap: in our tests r²SCAN left none in NaYbS₂, to which HSE06 gave 2.2 eV."]}, "run_times": {"relaxation_and_ground_state": ["Our DFT code, r²SCAN single point, 2 runs (20 atoms, 24 k-points, spin-polarised): 33 to 45 s each on 4 vCPUs (AMD EPYC).", "Our DFT code, r²SCAN single point, 124 runs: from 10 s (20 atoms, 90 k-points, light settings) to 3.4 min (20 atoms, 280 k-points, spin-polarised) on 16 vCPUs (AMD EPYC), summing to 1.7 h.", "Our DFT code, r²SCAN relaxation, 4 runs (20 atoms, spin-polarised): from 18 s (40 k-points, 2 steps) to 77 s (36 k-points, 11 steps) on 16 vCPUs (AMD EPYC), summing to 3.5 min.", "Our DFT code, r²SCAN single point with band energies, 2 runs (20 atoms, 240 k-points, spin-polarised): 75 s (bands at 44 k-points) and 2.2 min (bands at 192 k-points) on 16 vCPUs (AMD EPYC).", "Our DFT code, r²SCAN single point with density of states (20 atoms, 54 k-points, 432-point k-mesh for the density of states, spin-polarised): 41 s on 16 vCPUs (AMD EPYC).", "Our DFT code, r²SCAN+SOC single point with density of states (20 atoms, 54 k-points, 432-point k-mesh for the density of states): 2.4 min on 16 vCPUs (AMD EPYC).", "Together these used 30 vCPU-hours."]}}